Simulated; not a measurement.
{"formula": "GdPtSb", "space_group": "F-43m", "property": "band gap and magnetic moments under pressure", "method": {"name": "r²SCAN, from cells of slightly less and more volume with the shape and atoms relaxed, at 0 K", "program": "dft", "known_error": "In our tests of r²SCAN on nine mostly stiff crystals without moments, the gap's dE/d ln V was on average 1.0 eV from the measured one and its dE/dP 7 meV per GPa, though a soft crystal's error per GPa can be many times that, and those tests say nothing of a magnet's slopes."}, "notes": ["The remaining notes are on the crystal's structure and ground state.", "The ground state's two gaps alone don't show whether spin–orbit coupling has inverted the bands.", "With spin–orbit coupling a gap in r²SCAN is usually too narrow, unless the bands are inverted, so it needn't be nearer the real one than the gap without.", "r²SCAN can choose the wrong magnetic order, or give one to a crystal that really has none."], "caution": "Some of these results are doubtful; see the notes after them.", "structure": {"cell": {"a": 6.629}, "sites": [["Gd", "4a", 0, 0, 0], ["Pt", "4c", 0.25, 0.25, 0.25], ["Sb", "4b", 0.5, 0.5, 0.5]], "relaxed_in": "r²SCAN", "starting_structure": "a calculated one from the Materials Project"}, "values": {"gap_slope_with_pressure_meV_per_GPa": 67.2, "gap_slope_with_log_volume_eV": -7.03, "least_direct_gap_slope_with_log_volume_eV": -7.03, "log_moment_slope_with_log_volume": 0.02, "hydrostatic_bulk_modulus_GPa": 105}, "ground_state": {"method": "r²SCAN", "program": "dft", "energy_above_hull_meV_per_atom": 0, "band_gap_eV": 0.38, "band_gap_with_spin_orbit_eV": 0.2, "magnetic_order": "antiferromagnetic"}, "notes_on_the_results": {"notes": ["With 1% less and more volume (steps of 0.01 in ln V), and the shape and atoms relaxed, in the same magnetic order, the pressure changes by +1.07 and −1.02 GPa, which is a bulk modulus of 105 GPa.", "The r²SCAN gap changes by +71 meV when squeezed and by −70 meV when stretched, so dE/d ln V is −7.03 eV and dE/dP is 67.2 meV per GPa.", "The gap stays direct, so the least direct gap has nearly the same slope.", "The integral of the spin density's size, which is 2.43 μB per atom, changes by −0.02% when squeezed and by +0.02% when stretched, so d ln m/d ln V is 0.02.", "Spin–orbit coupling may invert the bands, and these values, which leave it out, could then be far off.", "The remaining notes are on the crystal's structure and ground state.", "Learned potentials relaxed some other structures of this formula and put them higher, and DFT didn't calculate them, so one may still be lower.", "Without spin–orbit coupling, a narrow gap in r²SCAN of a compound of Sb, Te, Hg or Tl can be too wide as well as too narrow."]}, "run_times": {"this_property": ["r²SCAN relaxation in a fixed cell, 5 runs (6 atoms, 256 k-points, spin-polarised): from 7 s (1 step) to 15 s (3 steps) on 16 vCPUs (AMD EPYC), summing to 59 s.", "r²SCAN single point with band energies, 3 runs (6 atoms, 256 k-points, bands at 26 k-points, spin-polarised): 30 to 36 s each on 4 vCPUs (AMD EPYC), summing to 1.7 min.", "Together these used 22 vCPU-minutes."]}}